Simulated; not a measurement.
{"formula": "CaZn3Al", "space_group": "I4mm", "property": "relaxed structure and formation energy", "method": {"name": "r²SCAN", "program": "dft", "known_error": "On alloys and other crystals with few anions or none in our tests, it missed measured formation enthalpies by 0.05 eV per atom and volumes by 1.5% on average. Its competing phases and elements may have used any of our builds. Put on one zero, their energies agreed within 0.13 meV per atom in nine of ten, but about one magnetic run in fifty ended in another state."}, "notes": ["A learned potential took the relaxation's first steps, and DFT finished it. No distortion of lower symmetry was looked for, except any that an order of spins or orbitals brings, so the crystal may be unstable against one.", "The hull is built from a list of measured and predicted phases of these elements, in the same method. Most of those were relaxed by a learned potential and then loosely by DFT, which in a few left the potential's cell as it was.", "The states at the Fermi level are averaged over about 0.1 eV.", "A label such as Zn1 counts that element's sites, in the structure's order.", "The formation energy is relative to fcc Ca, hcp Zn and fcc Al.", "Our list of phases has no other structure of this formula, so none was compared."], "values": {"formation_energy_eV_per_atom": -0.25, "energy_above_hull_meV_per_atom": 56, "cohesive_energy_eV_per_atom": 2.27, "band_gap_eV": 0.0, "states_at_fermi_level_per_eV_per_atom": 0.39, "unenhanced_sommerfeld_coefficient_mJ_per_K2_per_mol_of_atoms": 0.92, "density_g_per_cm3": 4.59, "volume_Å3_per_atom": 19.05, "magnetic_order": "none", "dimensions_of_bonding": 3, "is_polar": true, "nearest_neighbours_Å": {"Zn–Al": 2.51, "Zn–Zn": 2.54, "Ca–Zn": 3.21}, "neighbours": {"Ca": "12 Zn (4 at 3.21, 4 at 3.35 and 4 at 3.47 Å) and 4 Al at 3.26 Å", "Zn1": "1 Al at 2.51 Å, 4 Zn at 2.54 Å and 4 Ca at 3.21 Å", "Zn2": "6 Zn (2 at 2.54 and 4 at 2.98 Å), 2 Al at 2.55 Å and 4 Ca (2 at 3.35 and 2 at 3.47 Å) [distorted cuboctahedron]", "Al": "5 Zn (1 at 2.51 and 4 at 2.55 Å) and 4 Ca at 3.26 Å"}, "lowest_mixture_of_other_formulas": [{"formula": "CaZn2Al2", "space_group": "I4/mmm", "share_of_atoms": 0.5, "formation_energy_eV_per_atom": -0.338, "structure_is_from": "the Materials Project"}, {"formula": "CaZn5", "space_group": "P6/mmm", "share_of_atoms": 0.4, "formation_energy_eV_per_atom": -0.263, "structure_is_from": "the Materials Project"}, {"formula": "CaZn2", "space_group": "Imma", "share_of_atoms": 0.1, "formation_energy_eV_per_atom": -0.318, "structure_is_from": "the Materials Project"}], "energy_above_that_mixture_meV_per_atom": 56}, "structure": {"cell": {"a": 4.218, "c": 10.708}, "sites": [["Ca", "2a", 0, 0, 0], ["Zn", "2a", 0, 0, 0.3884], ["Zn", "4b", 0, 0.5, 0.2569], ["Al", "2a", 0, 0, 0.6229]], "relaxed_in": "r²SCAN", "before_relaxation": {"source": "a calculated one from the Alexandria database", "space_group": "I4mm", "cell": {"a": 4.237, "c": 10.924}, "sites": [["Ca", "2a", 0, 0, 0], ["Zn", "2a", 0, 0, 0.3893], ["Zn", "4b", 0, 0.5, 0.2544], ["Al", "2a", 0, 0, 0.6203]]}}, "notes_on_the_results": {"notes": ["No lower state came from starting with parallel spins."]}, "run_times": {"relaxation_and_ground_state": ["The learned potential PET-MAD, first guess at the structure, which DFT may not use (5 atoms): 11 s on 4 vCPUs (AMD EPYC).", "r²SCAN single point, 5 runs (5 atoms): from 5 s (128 k-points, spin-polarised) to 9 s (864 k-points) on 4 vCPUs (Intel Xeon), summing to 36 s.", "r²SCAN relaxation (5 atoms, 400 k-points, 6 steps): 10 s on 4 vCPUs (Intel Xeon).", "r²SCAN single point with band energies (5 atoms, 512 k-points, bands at 187 k-points): 12 s on 4 vCPUs (Intel Xeon).", "Together these used 4.6 vCPU-minutes."]}}